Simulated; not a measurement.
{"formula": "HgGa4P4Se", "space_group": "R3m", "property": "point defect", "of": {"defect": "P on Se's site"}, "method": {"name": "HSE06 supercell at one k-point, with the atoms held where r²SCAN left them after a search in PBEsol, and corrected for its size", "program": "VASP 6.6.1, with our DFT code for the band gap and the permittivities, and pydefect 0.10.1 for the correction"}, "notes": ["Charges from +1 to −1 were calculated, in a supercell of 70 atoms whose images lie 10.3 Å apart. There, at one mean-value k-point, away from Γ, VASP relaxed nine defect structures with PBEsol, and then, with r²SCAN, the best at each charge that the defect held. A relaxation stops, often at its first step in the second functional, once it is predicted to gain under 4 meV more in the first or 8 meV in the second, and that gain is counted. One that runs out of steps may have up to 50 meV left. The size correction (after Kumagai and Oba) uses a static permittivity of 12.9 to 14.5 by axis.", "Only the nearest neighbours are listed, so longer bonds may be left out.", "The remaining notes are on the crystal's structure and ground state.", "With spin–orbit coupling a gap in r²SCAN is usually too narrow, so it needn't be nearer the real one than the gap without."], "caution": "The crystal's structure or ground state is in some doubt; see the notes after the results.", "structure": {"cell": {"a": 3.904, "c": 49.27}, "sites": [["Hg", "3a", 0, 0, 0], ["Ga", "3a", 0, 0, 0.1919], ["Ga", "3a", 0, 0, 0.398], ["Ga", "3a", 0, 0, 0.5885], ["Ga", "3a", 0, 0, 0.795], ["P", "3a", 0, 0, 0.0494], ["P", "3a", 0, 0, 0.2399], ["P", "3a", 0, 0, 0.4461], ["P", "3a", 0, 0, 0.843], ["Se", "3a", 0, 0, 0.6374]], "relaxed_in": "r²SCAN", "starting_structure": "a calculated one, made by putting other elements into a structure from the Materials Project or the Crystallography Open Database and relaxing it with the learned potential PET-OMat"}, "values": {"host_band_gap_eV": 1.63, "stable_charges": [1, -1], "transition_levels": [{"charges": "+1/-1", "above_valence_band_eV": 0.24, "below_conduction_band_eV": 1.39}]}, "ground_state": {"method": "r²SCAN", "program": "our DFT code", "energy_above_hull_meV_per_atom": 29, "magnetic_order": "none"}, "notes_on_the_results": {"notes": ["VASP then ran HSE06 on two of the defect's structures and on the perfect cell, with the atoms held. Those are the states that were stable in r²SCAN or might become so, and the hybrid hasn't tested any other charge. The valence-band top is the perfect cell's highest level, moved by r²SCAN's step from its k-point to the true top, and the gap of 1.6 eV is HSE06's by our DFT code. These values leave out spin–orbit coupling, which narrows the ground state's gap by 0.11 eV.", "As the Fermi level rises through the gap, the defect's charge goes from +1 to −1. (+1/−1) lies 0.24 eV above the valence-band top and 1.39 eV below the conduction-band bottom. It takes more than one electron at once (negative U), and there the charge 0 lies 0.19 eV higher by a hydrogen-like estimate.", "Counting from the valence-band top, the study from r²SCAN's energies, in the same gap, has (+1/−1) at 0.19 eV.", "At a charge of −1, it has 1 Ga at 2.32 Å and 3 Hg at 2.45 Å, where Se had 1 Ga at 2.41 Å and 3 Hg at 2.68 Å. At a charge of +1, it has 1 Ga at 2.39 Å, 1 Se at 2.42 Å and 2 Hg at 2.50 to 2.62 Å, where Se had 1 Ga at 2.41 Å and 3 Hg at 2.68 Å (of which 1 Hg is now 3.08 Å away), and lies 0.7 Å off the site, and one Se atom has moved 0.8 Å towards the defect's site.", "The remaining notes are on the crystal's structure and ground state.", "Without spin–orbit coupling, a narrow gap in r²SCAN of a compound of Sb, Te, Hg or Tl can be too wide as well as too narrow."], "on_the_method": {"known_error": "This sort of defect wasn't checked systematically, but donors' levels deeper than 0.1 eV were 0.3 eV from measured ones on average, and anion vacancies' 0.5 eV."}}, "run_times": {"this_property": ["Our DFT code, r²SCAN single point (10 atoms, 49 k-points): 11 s on 4 vCPUs (AMD EPYC).", "Our DFT code, HSE06 single point with band energies (10 atoms, 100 k-points, bands at 2 k-points): 40 min on 16 vCPUs (AMD EPYC).", "Our DFT code, r²SCAN single point with band energies (10 atoms, 121 k-points, bands at 4 k-points): 13 s on 4 vCPUs (AMD EPYC).", "Our DFT code, r²SCAN DFPT Γ-point phonons, permittivity and Born charges with their ground state (10 atoms, 128 k-points, 1,024-point k-mesh for the density and further k-points of its own for the field's response): 2.3 min on 16 vCPUs (AMD EPYC).", "pydefect, finite-size charge corrections, 10 runs: 2 to 4 s each on 4 vCPUs, summing to 23 s.", "Its runs, timed or not, include those on the perfect crystal, and the semilocal search for the defect's structures."]}}